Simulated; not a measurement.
{"formula": "CsF", "space_group": "Fm-3m", "property": "the electronic and static permittivities, Born charges and optical vibrations at Γ", "method": {"name": "the dielectric response, starting from the crystal as relaxed in r²SCAN+rVV10", "program": "our DFT code", "run_in": "r²SCAN+rVV10", "as_run": ["Our DFT code calculated the response to a field by perturbation theory in r²SCAN, and the vibrations at Γ from displacements in r²SCAN+rVV10, for the relaxed crystal."], "by_quantity": ["birefringence: r²SCAN, of the electrons alone, at long wavelengths; in size", "electronic permittivity: r²SCAN", "refractive index: r²SCAN, of the electrons alone, at long wavelengths"], "in_general": "Perturbation theory gives the electronic permittivity and, except in most magnets, the Born charges. Where it can't take the ground state's functional, another stands in. Harmonic vibrations give the ions' part. Against measurements, r²SCAN's electronic permittivity was typically 5% off (HSE06's 2%), at worst 31% high or 66% low, and the top frequency 3%. Across 120 crystals, r²SCAN's static permittivity was typically 4% off below 20, and 21% above. Our DFT code gives the electrons' response and force constants. A repeat uses VASP. Our own scripts take slopes where runs give only forces or Berry phases, impose symmetry and sum rules, find the modes, and apply Gonze and Lee's formulas."}, "notes": ["Our DFT code calculated the response to a field by perturbation theory in r²SCAN, and the vibrations at Γ from displacements in r²SCAN+rVV10, for the relaxed crystal."], "structure": {"cell": {"a": 5.949}, "sites": [["Cs", "4a", 0, 0, 0], ["F", "4b", 0.5, 0.5, 0.5]], "relaxed_in": "r²SCAN+rVV10", "starting_structure": "a measured one from the Crystallography Open Database"}, "values": {"electronic_permittivity": "2.31 (in r²SCAN)", "static_permittivity": 7.7, "refractive_index": "1.521 (in r²SCAN)", "birefringence": "0 (in r²SCAN)", "lowest_optical_vibration_at_Γ_in_cm⁻¹": 136, "highest_vibration_at_Γ_without_the_longitudinal_shift_in_cm⁻¹": 136, "highest_vibration_at_Γ_with_the_longitudinal_shift_in_cm⁻¹": 247}, "notes_on_the_results": {"notes": ["Electronic permittivity ε∞, with the ions held: 2.31. Well below the gap and above the vibrations, the mean gives a refractive index of 1.521.", "Born charges in e, as means over directions: Cs +1.32, F −1.32.", "Static permittivity, with the ions free and the cell held: 7.66. The ions' part comes from the vibration at 136 cm⁻¹, whose kinetic energy is 87% F and 13% Cs.", "Optical vibrations at Γ, without the longitudinal shift, in cm⁻¹: 136* (×3). Those marked * are infrared-active. With the field that a long polar wave brings, the highest frequency in any direction is 247 cm⁻¹."]}, "run_times": {"this_calculation": ["Our DFT code, r²SCAN+rVV10 finite-difference Γ-point phonons with their ground state (2 atoms, 6×6×6 k-mesh): 28 s on 4 vCPUs (Intel Xeon).", "Our DFT code, r²SCAN DFPT permittivity and Born charges with their ground state (2 atoms, 6×6×6 k-mesh): 3 s on 4 vCPUs (AMD EPYC).", "Together these used 2.1 vCPU-minutes."]}}